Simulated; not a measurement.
{"formula": "PaSc2Os3", "space_group": "P-3m1", "property": "electric field gradients and quadrupole couplings", "method": {"name": "r²SCAN", "program": "dft", "known_error": "These runs use's own PAW data, which differ from the ground state's."}, "notes": ["The gradients are for atoms at rest. Vzz is the tensor's principal value of largest size. A coupling is the size of eQVzz/h, for the isotope's tabulated quadrupole moment Q (Stone, IAEA, INDC(NDS)-0833, 2021). A site's number counts its element's sites in the structure's order.", "Spin–orbit coupling is left out, which can move the gradients at and beside Pa and Os. In our tests it moved some heavy elements' by next to nothing, and Bi's in Bi₂Se₃ by over half.", "The remaining notes are on the crystal's structure and ground state.", "Few compounds of Pa have been made, so a missing competing phase is likelier than usual.", "DFT can miss strong correlation in the 5f bands of protactinium, so the real states at the Fermi level may be quite different."], "caution": "Some of these results are doubtful; see the notes after them.", "structure": {"cell": {"a": 4.68, "c": 5.664}, "sites": [["Pa", "1a", 0, 0, 0], ["Sc", "2d", "1/3", "2/3", 0.3452], ["Os", "1b", 0, 0, 0.5], ["Os", "2d", "1/3", "2/3", 0.8345]], "relaxed_in": "r²SCAN", "starting_structure": "a calculated one from the Alexandria database"}, "values": {"sites": {"Pa": {"Vzz_1e21_V_per_m2": null}, "Sc": {"Vzz_1e21_V_per_m2": -0.1, "asymmetry": 0.0, "isotope": "45Sc", "quadrupole_coupling_size_MHz": 0.544, "highest_NQR_line_MHz": 0.117}, "Os1": {"Vzz_1e21_V_per_m2": 18.8, "asymmetry": 0.0, "Vzz_axis": "along c (towards a neighbouring Pa)", "isotope": "189Os", "quadrupole_coupling_size_MHz": 391, "highest_NQR_line_MHz": 195}, "Os2": {"Vzz_1e21_V_per_m2": -5.73, "asymmetry": 0.0, "Vzz_axis": "along c (towards a neighbouring Sc)", "isotope": "189Os", "quadrupole_coupling_size_MHz": 119, "highest_NQR_line_MHz": 59.6}}}, "ground_state": {"method": "r²SCAN", "program": "dft", "energy_above_hull_meV_per_atom": 1, "magnetic_order": "none"}, "notes_on_the_results": {"notes": ["In 10²¹ V/m², Vzz comes out as +7.39 (asymmetry 0.00) at Pa. That isn't given as a value, since the f shell may be partly filled, and this calculation can't be relied on for which of its orbitals are filled.", "By Löwdin's projections in the DFT code, Os1's d orbitals hold 7.11 electrons, and dxy + dx²−y² − (dxz + dyz)/2 − dz² is +0.13, with z along the axis of Vzz; Os2's d orbitals hold 7.06 electrons, and dxy + dx²−y² − (dxz + dyz)/2 − dz² is −0.06, with z along the axis of Vzz. These counts move charge from anions to cations, so they compare only between sites with like neighbours, and to about 0.03 electron. A positive imbalance makes Vzz more positive, but uneven p orbitals, which aren't counted, often outweigh it.", "At Sc, a coarser mesh of k-points may change the gradient by up to a quarter, or by 0.04 × 10²¹ V/m² where it is small.", "We haven't compared a gradient at Os1 and Os2 with measurement, so the known error doesn't cover it."]}, "run_times": {"this_property": ["r²SCAN single point with electric field gradients (6 atoms, 3,888 k-points): 1.7 min on 4 vCPUs (Intel Xeon).", "r²SCAN single point with electric field gradients on a coarser k-mesh as a check (6 atoms, 2,112 k-points): 17 s on 4 vCPUs (Intel Xeon).", "r²SCAN single point (6 atoms, 972 k-points): 40 s on 4 vCPUs (Intel Xeon).", "Together these used 11 vCPU-minutes."]}}